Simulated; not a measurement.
{"formula": "Ti4Zn2N", "space_group": "Fd-3m", "property": "optical response and colour of a metal", "method": {"name": "r²SCAN", "program": "dft", "known_error": "In our tests on 21 metals, its reflectance near 633 nm missed the measured one by 4 percentage points in the median, but by 19 to 28 in copper, TiN and AuAl₂, and in an earlier test by 38 in VN."}, "notes": ["The spectrum is that of independent particles, without local fields or spin–orbit coupling. The free electrons' damping isn't calculated, but taken as 0.1 eV. The transitions between bands are smeared by 0.1 eV, and their lifetimes, which would smooth peaks and dips, are left out.", "A reflectance is a flat surface's at normal incidence, and the colour is that of its mirror reflection in daylight. They and ε are means over polarisations. The film is free-standing and has that mean ε, and the sunlight is AM1.5G. The sphere is far smaller than the wavelength, and a value for a range is a mean over photon energy. The dip is the lowest clear local minimum from 390 to 750 nm, and its place is only rough.", "The lowest plasmon is taken as the first energy at which ε₁ rises through zero with an ε₂ under 2, or under 5 if that zero is sharp. The strongest peak of energy loss can lie far higher. Over 8 eV ε₁ often grazes zero, so the plasmon can be many eV wide, and another zero could have counted. Its energy hasn't been tested against measurement."], "structure": {"origin_choice": 2, "cell": {"a": 11.553}, "sites": [["Ti", "16c", 0, 0, 0], ["Ti", "48f", 0.4445, 0.125, 0.125], ["Zn", "32e", 0.2127, 0.2127, 0.2127], ["N", "16d", 0.5, 0.5, 0.5]], "relaxed_in": "r²SCAN", "starting_structure": "a calculated one from the Alexandria database"}, "values": {"unscreened_plasma_energy_of_free_electrons_eV": 1.57, "lowest_plasmon_eV": 15.39, "interband_onset_eV": null, "reflectance_percent": {"450 nm": 57, "550 nm": 54, "633 nm": 50, "650 nm": 51}, "permittivity_at_633_nm": {"ε1": 4.9, "ε2": 20}, "dip_in_reflectance": {"wavelength_nm": 630, "reflectance_percent": 50}, "interband_ε2": {"0.5 eV": 66, "0.75 eV": 45, "1 eV": 44, "1.25 eV": 29, "1.5 eV": 23, "2 eV": 20, "3 eV": 13, "5 eV": 7.5}, "colour_CIELAB": {"L*": 78, "a*": 0, "b*": -3, "C*": 3}, "sunlight_absorbed_by_an_opaque_piece_percent": 44, "daylight_through_a_10_nm_film_percent": 21, "absorption_of_a_small_sphere_in_water_um2_per_um3": {"400 to 700 nm": 14, "700 to 1350 nm": 5.1}, "mean_interband_ε2_from_800_to_2500_nm": 39}, "ground_state": {"method": "r²SCAN", "program": "dft", "energy_above_hull_meV_per_atom": 83, "magnetic_order": "none"}, "notes_on_the_results": {"notes": ["The mean ε₁ first rises through zero at 1.14 eV, but with an ε₂ of 31 that is too damped to count as a plasmon. The lowest zero that is sharp, or has little loss, is the plasmon at 15.39 eV.", "Up to 8 eV, the mean ε₂ of the transitions between bands has a local peak of 8.6 at 5.3 eV. It is already over 1 at 0.3 eV, the lowest energy that is looked at, so no onset is given. A clear window, in which it stays under 1 just above the plasmon, is looked for only where the plasmon lies under 5 eV.", "Between 0.5 and 5 eV, a small sphere of it in water absorbs with its most prominent peak at 3.88 eV, where its cross-section for each volume is 60 μm² per μm³ and ε is −2.0 + 6.6i. The sphere's plasmon needs ε₁ near −3.5 and a small ε₂."]}, "run_times": {"this_property": ["r²SCAN single point with independent-particle optics (28 atoms, 6×6×6 k-mesh, 355 bands, k·p interpolation between the k-points): 2.3 min on 4 vCPUs (Intel Xeon)."]}}